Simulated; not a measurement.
{"formula": "Sr4Mg3F14", "space_group": "P-62m", "property": "electric field gradients and quadrupole couplings", "method": {"name": "r²SCAN", "program": "dft", "known_error": "In our tests on 74 crystals, 83 quadrupole couplings of various elements lay typically 10% from the measured ones, and within 25% four times in five, though small ones can be far off."}, "notes": ["The gradients are for atoms at rest. Vzz is the tensor's principal value of largest size. A coupling is the size of eQVzz/h, for the isotope's tabulated quadrupole moment Q (Stone, IAEA, INDC(NDS)-0833, 2021). A site's number counts its element's sites in the structure's order.", "The remaining notes are on the crystal's structure and ground state.", "The gap of a halide in r²SCAN is typically 25 to 35% too narrow, by our tests."], "structure": {"cell": {"a": 6.674, "c": 7.169}, "sites": [["Sr", "2c", "1/3", "2/3", 0], ["Sr", "2e", 0, 0, 0.2377], ["Mg", "3g", 0.4619, 0, 0.5], ["F", "2d", "1/3", "2/3", 0.5], ["F", "3f", 0.7345, 0, 0], ["F", "3g", 0.7571, 0, 0.5], ["F", "6i", 0.3928, 0, 0.2369]], "relaxed_in": "r²SCAN", "starting_structure": "a guess, made by putting other elements into another crystal's structure, and relaxing or resizing it with learned potentials"}, "values": {"sites": {"Sr1": {"Vzz_1e21_V_per_m2": 6.53, "asymmetry": 0.0, "isotope": "87Sr", "quadrupole_coupling_size_MHz": 48.1, "highest_NQR_line_MHz": 8.02}, "Sr2": {"Vzz_1e21_V_per_m2": -2.8, "asymmetry": 0.0, "isotope": "87Sr", "quadrupole_coupling_size_MHz": 20.7, "highest_NQR_line_MHz": 3.44}, "Mg": {"Vzz_1e21_V_per_m2": 2.01, "asymmetry": 0.28, "Vzz_axis": "at right angles to c (towards a neighbouring F)", "isotope": "25Mg", "quadrupole_coupling_size_MHz": 9.66, "highest_NQR_line_MHz": 2.85}, "F1": {"Vzz_1e21_V_per_m2": -3.29, "asymmetry": 0.0}, "F2": {"Vzz_1e21_V_per_m2": 1.21, "asymmetry": 0.22}, "F3": {"Vzz_1e21_V_per_m2": 1.35, "asymmetry": 0.46}, "F4": {"Vzz_1e21_V_per_m2": 2.34, "asymmetry": 0.05}}}, "ground_state": {"method": "r²SCAN", "program": "dft", "energy_above_hull_meV_per_atom": 25, "magnetic_order": "none"}, "run_times": {"this_property": ["r²SCAN single point with electric field gradients (21 atoms, 6×6×6 k-mesh): 23 s on 4 vCPUs (AMD EPYC)."]}}